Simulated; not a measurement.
{"formula": "GaAlTe3", "space_group": "Cc", "property": "doping limits", "method": {"name": "r²SCAN+rVV10 supercells of the charged native defects, at one k-point, corrected for their size, and set against HSE06's band edges", "program": "VASP 6.6.1, with our DFT code for the band edges and the permittivity, and pydefect 0.10.1 for the correction", "known_error": "Where two crystals' limits differed by 0.75 eV or more, the one with the lower value had reached the higher measured carrier density in 26 of 26 p-type pairs, mostly against three oxides, and 36 of 47 n-type ones, and in wide gaps the limits can be too hopeful by 0.7 eV or more."}, "notes": ["The limits are from vacancies of Ga, Al and Te; interstitial Ga, Al and Te; the antisites Te on Ga, Te on Al, Ga on Te, Al on Te and Ga on Al. Net charges are in brackets, with any spin. With its electrons paired, each is taken at its usual charges, or, if it has none, at growing charges of both signs, up to one that is too great for it, and beyond 4 only as far as its ions' full charges lead. Unpaired electrons are tried where one of those states has a level for them. A listed state needn't be the defect's stable one anywhere in the gap, and at a high charge may include carriers that the host traps beside it. The supercell has 50 atoms, and its images lie 11.7 Å apart. There, at one mean-value k-point, away from Γ, VASP relaxed 101 defect structures with PBEsol, and then, with r²SCAN+rVV10, each defect's best at each charge that it held. A relaxation stops, often at its first step in the second functional, once it is predicted to gain under 4 meV more in the first or 8 meV in the second, and that gain is counted. One that runs out of steps may have up to 50 meV left. The size correction (after Kumagai and Oba) uses a static permittivity of 10.7 to 13.4 by axis.", "A limit is the Fermi level at which the first of these native defects costs nothing, and says nothing of whether a dopant dissolves or is shallow.", "The remaining notes are on the crystal's structure and ground state.", "Without spin–orbit coupling, a narrow gap in r²SCAN+rVV10 of a compound of Sb, Te, Hg or Tl can be too wide as well as too narrow.", "With spin–orbit coupling a gap in r²SCAN+rVV10 is usually too narrow, so it needn't be nearer the real one than the gap without."], "caution": "Some of these results are doubtful; see the notes after them.", "values": {"host_band_gap_eV": 1.4, "p_type_limit_above_valence_band_eV": -0.17, "n_type_limit_below_conduction_band_eV": 0.02, "growth_for_these_limits": "the best for each doping"}, "structure": {"cell": {"a": 7.243, "b": 12.686, "c": 7.218, "beta": 108.55}, "sites": [["Ga", "4a", 0, 0.2505, 0], ["Al", "4a", 0.0284, 0.0866, 0.5042], ["Te", "4a", 0.3623, 0.4225, 0.6183], ["Te", "4a", 0.3894, 0.2375, 0.1119], ["Te", "4a", 0.3994, 0.083, 0.6456]], "relaxed_in": "r²SCAN+rVV10", "starting_structure": "a calculated one, made by putting other elements into a structure from the Materials Project or the Crystallography Open Database and relaxing it with the learned potential PET-OMat"}, "ground_state": {"method": "r²SCAN+rVV10", "program": "our DFT code", "energy_above_hull_meV_per_atom": 2, "magnetic_order": "none"}, "notes_on_the_results": {"notes": ["Aligned by the mean electrostatic potential, HSE06's valence-band top lies 0.23 eV below r²SCAN+rVV10's, and its conduction-band bottom 0.19 eV above r²SCAN+rVV10's, whose gap is 0.98 eV with the supercell's settings. These values leave out spin–orbit coupling, which narrows the ground state's gap by 0.15 eV. The chemical potentials are bounded by the crystal's competing phases, calculated in our DFT code with r²SCAN+rVV10 at 0 K. Any lower form of its own formula is ignored. These energies put the crystal 2 meV per atom above its competing phases of other formulas, which is within the functional's error, so it is taken as level with them, which narrows the chemical potentials' range or fixes them.", "p-type limit: −0.17 eV, counted from the valence-band top into the gap, and so inside the band. Only with the Fermi level there would interstitial Ga (3+) cost nothing. By HSE06's edges that is too near the edge to tell whether p-type doping is hindered. This is with chemical potentials, counted from the elements at 0 K, of −0.88 eV for Ga, −1.24 eV for Al and −0.05 eV for Te, in equilibrium with solid Al₂Te₃ from the Materials Project, solid Ga₂Te₃ from the Materials Project and solid Ga₂Te₅ from the Materials Project.", "In that growth, with the Fermi level at the valence-band top, the formation energies, in the order in which the donors would pin it, are 0.50 eV for interstitial Ga (3+), 0.55 eV for interstitial Al (3+), 0.98 eV for Te on Ga (3+), 1.83 eV for Te on Ga (4+, spin 1/2), 1.07 eV for interstitial Ga (2+, spin 1/2), 1.17 eV for Te on Ga (2+, spin 1/2), 1.61 eV for interstitial Al (2+, spin 1/2), 2.68 eV for Ga on Te (3+), 0.96 eV for Te on Ga (+), 1.97 eV for the Te vacancy (2+), 3.06 eV for Al on Te (3+), 1.09 eV for Te on Al (+), 1.28 eV for interstitial Ga (+), 2.76 eV for Ga on Te (2+, spin 1/2), 3.16 eV for Al on Te (2+, spin 1/2), 2.22 eV for Ga on Te (+), 2.44 eV for the Te vacancy (+, spin 1/2) and 2.70 eV for Al on Te (+). Where a defect costs more at a greater charge, by these energies it never takes that charge with the Fermi level in the gap. Interstitial Ga (3+) has 4 Te at 2.62 to 2.68 Å.", "n-type limit: 0.02 eV, counted from the conduction-band bottom into the gap. With the Fermi level there, the Al vacancy (3−) and the Ga vacancy (3−) cost nothing. By HSE06's edges that is too near the edge to tell whether n-type doping is hindered. This is with chemical potentials, counted from the elements at 0 K, of −0.67 eV for Ga, −1.02 eV for Al and −0.19 eV for Te, in equilibrium with solid Al₂Te₃ from the Materials Project, solid Ga₂Te₃ from the Materials Project and solid Ga₇Te₁₀ from the Materials Project.", "In that growth, with the Fermi level at the conduction-band bottom, the formation energies, in the order in which the acceptors would pin it, are −0.07 eV for the Al vacancy (3−), −0.06 eV for the Ga vacancy (3−), 0.08 eV for the Al vacancy (2−, spin 1/2), 0.17 eV for the Ga vacancy (2−, spin 1/2), 1.65 eV for Ga on Te (3−), 1.16 eV for Ga on Al (2−), 1.18 eV for the Te vacancy (2−), 2.21 eV for Al on Te (3−), 2.16 eV for interstitial Te (2−), 2.37 eV for Al on Te (2−, spin 1/2), 1.28 eV for Ga on Te (−), 1.88 eV for the Te vacancy (−, spin 1/2), 1.94 eV for Al on Te (−) and 1.99 eV for interstitial Te (−, spin 1/2). Where a defect costs more at a greater charge, by these energies it never takes that charge with the Fermi level in the gap. Around the Al vacancy (3−), its 4 nearest Te (at first 2.55 to 2.66 Å away) move about 0.15 Å inwards.", "Te on Al (3+), Te on Al (2+), Ga on Te (5+), Ga on Te (4+), Al on Te (5+) and Al on Te (4+) are left out, since each doesn't hold that charge here, and takes electrons from the valence band or from distant atoms. Ga on Te (2−) and Ga on Al (−) are left out, since each doesn't hold that charge here, and gives electrons to the conduction band or to distant atoms. Whether a defect holds a charge was tested only in PBEsol or r²SCAN, so a state that is left out might be held with the Fermi level between r²SCAN's band edge and HSE06's. Both limits lie beyond r²SCAN's own band edges, so such a state could pin the Fermi level sooner. A hole or an electron in a wide orbital that is made of a band's own states is taken to move with that band's edge from r²SCAN to HSE06. The formation energies above include that change, which is 0.19 eV for interstitial Al (2+, spin 1/2), 0.23 eV for Te on Ga (4+, spin 1/2), 0.23 eV for Te on Ga (2+, spin 1/2), 0.23 eV for Al on Te (2+, spin 1/2) and 0.39 eV for Ga on Al (2−)."]}, "run_times": {"this_property": ["Our DFT code, r²SCAN single point, 2 runs (10 atoms): 13 s (36 k-points) and 28 s (5×5×5 k-mesh) on 4 vCPUs.", "Our DFT code, r²SCAN single point with band energies (10 atoms, 36 k-points, bands at 79 k-points): 13 s on 16 vCPUs (AMD EPYC).", "Our DFT code, r²SCAN single point with band energies, 3 runs (10 atoms, 36 k-points): from 18 s (bands at 10 k-points) to 29 s (bands at 45 k-points) on 4 vCPUs (AMD EPYC), summing to 69 s.", "Our DFT code, HSE06 single point with band energies (10 atoms, 60 k-points, bands at 4 k-points): 3.8 min on 16 vCPUs (Intel Xeon).", "Our DFT code, r²SCAN single point with band energies (10 atoms, 4×4×4 k-mesh, bands at 4 k-points): 19 s on 4 vCPUs (Intel Xeon).", "Our DFT code, r²SCAN DFPT Γ-point phonons, permittivity and Born charges with their ground state (10 atoms, 80 k-points, 7×7×7 k-mesh for the density and further k-points of its own for the field's response): 6.0 min on 16 vCPUs (Intel Xeon).", "pydefect, finite-size charge corrections, 133 runs: 1 to 4 s each on 4 vCPUs, summing to 4.9 min.", "Its runs, timed or not, include those on the perfect crystal, and any on an element, but not those behind its hull of competing phases."]}}